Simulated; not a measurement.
{"formula": "Bi2Se3", "space_group": "C2/m", "property": "quasiparticle band gap", "method": {"name": "G₀W₀ from r²SCAN, without phonons or spin–orbit coupling, but for the values that name the coupling", "program": "dft", "known_error": "In our tests on nine simple compounds of Tl, Pb or Bi, G₀W₀ from r²SCAN was 0.3 eV too wide on average with spin–orbit coupling."}, "notes": ["For the gap with spin–orbit coupling, each band edge is moved as the coupling moves it in r²SCAN.", "The DFT code gives the quasiparticle levels, and our own scripts extrapolate them in plane waves and k-points and interpolate them onto a denser mesh of k-points.", "Coordinates of k are in the reciprocal axes of the conventional cell.", "The remaining notes are on the crystal's structure and ground state.", "The ground state's two gaps alone don't show whether spin–orbit coupling has inverted the bands."], "caution": "Some of these results are doubtful; see the notes after them.", "structure": {"cell": {"a": 14.923, "b": 4.044, "c": 9.557, "beta": 93.8}, "sites": [["Bi", "4i", 0.0217, 0, 0.2916], ["Bi", "4i", 0.2331, 0, 0.6989], ["Se", "4i", 0.1705, 0, 0.1391], ["Se", "4i", 0.3597, 0, 0.5049], ["Se", "4i", 0.4323, 0, 0.1439]], "relaxed_in": "r²SCAN+rVV10", "starting_structure": "a calculated one from the Materials Cloud three-dimensional crystals database, as copied in the data set Massive Atomic Diversity"}, "values": {"band_gap_eV": 0.9, "gap_type": "indirect, but nearly direct", "valence_top_at": "near k = (0.43, 0, −0.07)", "conduction_bottom_at": "near k = (0.07, 0, 0.17)", "least_direct_gap_eV": 0.93, "least_direct_gap_at": "near k = (0.05, 0, 0.14)", "numerical_error_eV": 0.06, "quasiparticle_weight_at_valence_top": 0.74, "quasiparticle_weight_at_conduction_bottom": 0.78, "gap_between_the_same_states_in_r²SCAN_eV": 0.62, "gap_between_the_same_states_with_bare_exchange_eV": 5.2, "band_gap_with_spin_orbit_eV": 0.66, "least_direct_gap_with_spin_orbit_eV": 0.69}, "measured": ["Measured on Bi2Se3 (phase not stated): band gap 0.3 eV (direct).", "Measured on Bi2Se3 (tetradymite, R-3m): band gap 0.27 eV (298 K).", "Measured on Bi2Se3 (tetradymite type, R-3m): band gap 0.28 eV.", "Measured on Bi2Se3 (R-3m): optical gap 0.29 eV (295 K, onset of interband absorption in infrared transmittance)."], "ground_state": {"method": "r²SCAN+rVV10", "program": "dft", "energy_above_hull_meV_per_atom": 62, "band_gap_eV": 0.6, "band_gap_with_spin_orbit_eV": 0.37, "magnetic_order": "none"}, "notes_on_the_results": {"notes": ["G₀W₀ starts from r²SCAN without rVV10, whose gap on this structure is 0.62 eV.", "At their nearest, the two edges' k-points lie 0.21 Å⁻¹ apart.", "Other k-points, in another valley or along a flat band, lie so near an edge in energy that whether the gap is direct is too close to tell. Taken at face value, the valence band is 0.03 eV lower at a point near k = (0, 0.19, 0.5) than at a point near k = (0.43, 0, −0.07).", "On 24 k-points, with the screening and the empty bands cut off at 100 eV, G₀W₀'s gap is an unconverged 0.78 eV. Extrapolating the mesh, from 10 and 24 points, changes that by +0.03 eV. Extrapolating the basis, by runs with harder PAW files and cutoffs of up to 260 eV on a coarser mesh, and by a remainder that is fitted to higher cutoffs in small cells, changes it by +0.09 eV. An edge lies between the mesh's points, where the correction is interpolated. The numerical error is about ±0.06 eV, mostly from the basis.", "With the coupling, r²SCAN's least direct gap is 0.42 eV. Its bands are taken not to be inverted, since the states on the gap's two sides don't exchange their weights on the elements.", "The remaining notes are on the crystal's structure and ground state.", "The crystal lies 62 meV per atom above another structure of this formula, a measured one (COD 9011965) in space group R-3m."]}, "run_times": {"this_property": ["G₀W₀@r²SCAN quasiparticle energies with their ground state, 4 runs (10 atoms): from 14 s (3 k-points, 731 bands, 100 eV screening cutoff) to 41 s (3 k-points, 1,479 bands, 165 eV screening cutoff) on 4 vCPUs (AMD EPYC), summing to 1.9 min.", "G₀W₀@r²SCAN quasiparticle energies with their ground state, 2 runs (10 atoms): 24 s (24 k-points, 731 bands, 100 eV screening cutoff) and 47 s (3 k-points, 2,833 bands, 260 eV screening cutoff) on 16 vCPUs (AMD EPYC).", "r²SCAN+rVV10 single point with band energies, 2 runs (10 atoms, 96 k-points): 14 s (bands at 10 k-points) and 14 s (bands at 5 k-points) on 4 vCPUs (AMD EPYC).", "r²SCAN single point, 2 runs (10 atoms): 9 s (40 k-points) and 14 s (144 k-points) on 4 vCPUs (AMD EPYC).", "r²SCAN single point with band energies (10 atoms, 96 k-points, bands at 140 k-points): 14 s on 16 vCPUs (AMD EPYC).", "r²SCAN single point with band energies, 6 runs (10 atoms): from 11 s (96 k-points, bands at 4 k-points) to 21 s (96 k-points, bands at 39 k-points) on 4 vCPUs (AMD EPYC), summing to 96 s.", "r²SCAN+SOC single point with band energies, 2 runs (10 atoms, 60 k-points): 16 s (bands at 9 k-points) and 24 s (with a search for the band edges over many further k-points) on 16 vCPUs (AMD EPYC).", "Together these used 51 vCPU-minutes."]}}